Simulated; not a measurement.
{"series": "Guests in place of Si at the Σ9 (221)[1-10] symmetric tilt boundary of Si (diamond)", "what_changes": "the guest or its charge", "about": "These values are gathered from the members' own records, and the series may have further members that aren't given here. A pair of members is compared in the methods that have both. The methods disagree on it if two put it in opposite orders, each by more than any stated margin, and it's otherwise too close to tell if one is within that margin. Signs are counted likewise. A percentage is null where the mean size is within the margin. Agreement between methods doesn't show that they're right.", "quantities": [{"quantity": "segregation energy, in eV: the guest's lowest form at the boundary less its lowest in the bulk, so negative where it's bound", "methods_and_checks": ["r²SCAN relaxations, from a learned potential's search, with the other methods as single points on those structures, scaled to their own lattices. They're at 0 K, with one guest in a small periodic cell. DD-PBE0 is the dielectric-dependent hybrid, with 8.5% of exact exchange, from r²SCAN's ε∞ of the crystal. A guest is kept to its named sort of site, in the bulk too, though it may prefer another. In our tests on 11 cases in semiconductors, twice the area moved the lowest segregation energy by 0.02 eV on average (5% of the mean size, and at most 0.15 eV). Harder searches on other potentials found a form over 0.05 eV lower, in the bulk or at the boundary, in none of 20 random cases. Too few measurements could be compared to pass or fail our segregation energies in semiconductors. The mean error of r²SCAN was 0.62 eV for 3 enthalpies in polycrystalline Si (52% of their size, with all of ours too weakly bound). The median of three of our higher-energy boundaries stood for a polycrystal."], "members": [{"member": "B in place of Si, at charge -1", "r²SCAN": -0.18, "HSE06": -0.19, "DD-PBE0": -0.18, "PBEsol": -0.15}, {"member": "B in place of Si, at charge 0", "note": "The copies in a grain's middle span 0.15 eV, so it's unlike the perfect crystal, and the zero is rough. In r²SCAN, in the perfect crystal, an electron or hole lies mostly in the host's states and not at the guest, so the energy depends on the cell's size and k-points. In r²SCAN, HSE06, DD-PBE0 and PBEsol, in a grain's middle and at the boundary, an electron or hole lies mostly in the host's states and not at the guest, so the energy depends on the cell's size and k-points. In DD-PBE0, in a grain's middle and at the boundary, the program questioned a state or an energy (uneven_filling).", "r²SCAN": -0.19, "HSE06": -0.2, "DD-PBE0": -0.19, "PBEsol": -0.16}, {"member": "As in place of Si, at charge 0", "note": "In r²SCAN, in the perfect crystal, an electron or hole lies mostly in the host's states and not at the guest, so the energy depends on the cell's size and k-points. In r²SCAN, HSE06, DD-PBE0 and PBEsol, in a grain's middle and at the boundary, an electron or hole lies mostly in the host's states and not at the guest, so the energy depends on the cell's size and k-points. In DD-PBE0, in a grain's middle, the program questioned a state or an energy (uneven_filling).", "r²SCAN": -0.18, "HSE06": -0.21, "DD-PBE0": -0.18, "PBEsol": -0.16}, {"member": "As in place of Si, at charge +1", "r²SCAN": -0.13, "HSE06": -0.14, "DD-PBE0": -0.12, "PBEsol": -0.12}], "agreement": {"margin": 0.05, "all methods": {"on_each_member's_sign": {"agree": 4, "disagree": 0}, "on_each_pair's_order": {"agree": 0, "disagree": 0, "too_close_to_tell": 6}}, "HSE06 against r²SCAN": {"on_each_member's_sign": {"agree": 4, "disagree": 0}, "on_each_pair's_order": {"agree": 1, "disagree": 0, "too_close_to_tell": 5}, "mean_difference": -0.015, "mean_absolute_difference_as_percent_of_the_mean_size": 8.8, "mean_absolute_difference_in_changes_between_members_as_percent_of_their_mean_size": null}, "DD-PBE0 against r²SCAN": {"on_each_member's_sign": {"agree": 4, "disagree": 0}, "on_each_pair's_order": {"agree": 1, "disagree": 0, "too_close_to_tell": 5}, "mean_difference": 0.0025, "mean_absolute_difference_as_percent_of_the_mean_size": 1.5, "mean_absolute_difference_in_changes_between_members_as_percent_of_their_mean_size": null}, "PBEsol against r²SCAN": {"on_each_member's_sign": {"agree": 4, "disagree": 0}, "on_each_pair's_order": {"agree": 0, "disagree": 0, "too_close_to_tell": 6}, "mean_difference": 0.0225, "mean_absolute_difference_as_percent_of_the_mean_size": 13.2, "mean_absolute_difference_in_changes_between_members_as_percent_of_their_mean_size": null}}}]}